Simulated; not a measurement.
{"material": "amorphous Si₄O₅N₂", "defect": "Os in place of Si", "method": "These results are calculated by density functional theory, in the hybrid HSE06 unless a key names another functional. The film is modelled by 6 periodic cells, with no surface, which were chosen from 32 for a low energy, a wide gap and few dangling bonds. First learned NEP potentials quenched them from the melt at about 4 K/ps and a chosen density, with springs against gas molecules, and the learned PET-MAD-S 1.6 annealed those. r²SCAN then aged each by keeping whichever of over 100 local disturbances lowered it, and r²SCAN+rVV10 relaxed it to zero stress. Plain r²SCAN then relaxed its atoms once more. Each site is a random Si atom of a cell. The film only relaxes about the defect, and isn't melted or annealed with it, so an impurity that was there during growth may be bonded otherwise. Our plane-wave PAW DFT code relaxed each charge at fixed volume and spin, first in r²SCAN (500 eV) from distorted starts and from the neighbouring charges' structures, and then in HSE06 (450 eV) from the best of those, at the k-point (¼, ¼, ¼), with Γ too for the band edges. Spin–orbit coupling and zero-point motion are left out. Charged cells have Kumagai and Oba's correction, and vertical levels that of Gake et al., both in our own code, with the film's dielectric constants from perturbation theory in r²SCAN, at Γ in one to three of its cells.", "known_error": "In our tests, mostly on vacancies, H and main-group guests in oxides and nitrides, a site's thermodynamic level in HSE06 moved by 0.05 eV in VASP at the same structures (root mean square), by 0.2 in a cell four times as large, and by 0.2 with 60% more starts, which moved a mean of six sites by 0.1. Most hardly moved, and a few by 1 eV or more. Those starts moved HSE06's vertical levels by 0.4 eV, and formation energies in both HSE06 and r²SCAN by 0.2, apart from two sites in Si₃N₄. Where we compared them, HSE06's gaps of such cells lay from about 1.5 eV under measured ones (SiO₂ and AlN) to about 1 over (Nb₂O₅), so whether a level near an edge is in a real film's gap isn't settled.", "check_against_measurements": "We found no measured level of an identified defect in an amorphous nitride. In HSE06, eleven vertical levels in amorphous oxides were 0.9 eV from measured absorption, photoemission and detrapping energies (root mean square), which misses our bar of 0.6, though an absorption also has the attraction that these leave out. The error in a change was 1.2 eV, against 2.1 for predicting none. HSE06's thermodynamic levels in two silicate glasses failed against redox potentials in melts: under 80% of pairs were in order, and changes were worse than predicting none. A melt compensates each charge and these cells don't, and the errors follow the defect's charge, by about 1 eV for each unit.", "warnings": ["Some of these results are doubtful; see the notes after them."], "definitions": "A level is the Fermi level at which two relaxed charges are equal in energy, whatever barrier lies between them. A vertical level keeps the atoms of its first charge, and has no attraction between electron and hole. Each method's edges are its own highest filled and lowest empty levels of the same cell with nothing added. They can be tail states, and they and the film's own traps can lie on the miscoordinated atoms that a fast quench leaves. U is the level at which a charge gains an electron less that at which it loses one. It is given only at sites where every carrier is on or beside the defect, and the spin on the Os changes in both steps with no bond between anions made or broken, so its mean needn't be the difference of the mean levels. A carrier counts as spread if under about half of it lies in a sphere of 15 atoms' volume. So small a cell can't hold a shallow, hydrogen-like state. A state with no unpaired electron is spin-restricted. Each method has its own state of each charge, which is the lowest that it found, except that one with a spread carrier has to be 0.7 eV lower to count, and one with a carrier trapped elsewhere 0.5 eV. Charges that weren't tried can be lower, as the film itself can trap further carriers. A bond is any contact within 0.45 Å of the covalent radii's sum that no third atom bridges at over 80°. Formation energies have the Fermi level at the method's own valence edge, and exchange atoms with hcp Os and Si. They leave out what the glass itself gained, where undoing the defect shows a gain. If the Os held all the change, its formal valence would be the charge plus 4. An atom's spin or share is that in its Voronoi cell.", "charges_tried": ["+2", "+1", "0", "−1", "−2"], "site": "6 of 6", "place_angstrom": [5.2, 1.7, 3.16], "bonds_of_the_Si_that_was_there_in_r2scan": "O at 1.60, O at 1.63, N at 1.72, N at 1.77 Å", "the_host_cells_atoms_by_number_of_bonds_in_r2scan": {"N": {"2": 1, "3": 19}, "O": {"2": 50}, "Si": {"3": 1, "4": 39}}, "structure_before_relaxing_made_from_the_r2scan_host": {"lattice_angstrom": [[11.639, 0.125, -0.219], [0.125, 11.409, -0.137], [-0.219, -0.137, 11.221]], "positions_angstrom": {"N1": [8.12, 10.41, 4.03], "N2": [9.36, 0.56, 6.52], "N3": [5.11, 6.68, 9.82], "N4": [4.92, 9.62, 1.82], "N5": [10.39, 4.58, 4.05], "N6": [7.69, 3.04, 0.42], "N7": [8.94, 5.2, 1.93], "N8": [-0.1, 7.8, 9.24], "N9": [3.77, 2.01, 8.81], "N10": [6.03, 2.82, 7.15], "N11": [2.62, 10.43, 1.35], "N12": [6.72, 1.04, 2.52], "N13": [0.15, 7.5, 0.45], "N14": [10.82, 1.34, 8.37], "N15": [5.14, 2.8, 1.83], "N16": [5.77, 8.65, 4.25], "N17": [9.09, 8.79, 10.3], "N18": [6.52, 9.17, 8.76], "N19": [7.24, 10.09, 6.27], "N20": [10.32, 3.21, 6.05], "O21": [1.63, 0.79, 9.92], "O22": [9.0, 10.52, 8.47], "O23": [10.14, 2.74, 1.54], "O24": [1.78, 6.83, 2.58], "O25": [3.99, 0.15, 11.02], "O26": [11.39, 1.98, 3.76], "O27": [6.8, 8.66, 0.02], "O28": [10.94, 6.97, 2.81], "O29": [6.47, 1.94, 9.36], "O30": [1.51, 8.33, 7.02], "O31": [6.81, 4.61, 9.1], "O32": [7.72, 3.83, 5.15], "O33": [6.71, 7.11, 2.31], "O34": [9.65, 4.24, 10.77], "O35": [1.25, 3.5, 5.06], "O36": [3.26, 4.7, 9.05], "O37": [4.26, 7.05, 2.67], "O38": [3.21, 3.71, 6.64], "O39": [8.88, 7.87, 1.41], "O40": [0.13, 2.66, 10.81], "O41": [3.54, 6.96, 7.78], "O42": [3.2, 2.75, 0.05], "O43": [8.24, 10.43, 1.23], "O44": [1.72, 5.82, 6.23], "O45": [9.09, 5.71, 6.29], "O46": [4.17, 9.08, 10.32], "O47": [1.31, 2.94, 8.44], "O48": [11.62, 4.85, 1.42], "O49": [5.34, 0.11, 7.84], "O50": [7.44, 6.06, 0.03], "O51": [4.67, 9.39, 6.62], "O52": [8.29, 7.85, 5.11], "O53": [3.16, 5.06, 4.18], "O54": [0.12, 10.09, -0.1], "O55": [5.31, 2.63, 4.48], "O56": [4.01, 0.62, 3.23], "O57": [0.45, 9.22, 2.4], "O58": [0.14, 0.42, 1.9], "O59": [3.25, 4.86, 1.61], "O60": [8.62, 7.87, 7.78], "O61": [3.39, 7.6, 5.29], "O62": [9.38, 0.69, 2.84], "O63": [10.71, 7.83, 6.32], "O64": [7.2, 1.27, 5.3], "O65": [5.22, 4.52, -0.13], "O66": [11.38, 10.12, 7.49], "O67": [0.38, 5.12, 10.25], "O68": [3.37, 9.87, 4.19], "O69": [2.34, 6.84, 10.17], "O70": [8.63, 2.96, 8.0], "Si71": [11.46, 4.39, -0.17], "Si72": [0.51, 1.89, 9.44], "Si73": [4.17, 3.78, 0.84], "Si74": [3.1, 5.95, 2.8], "Si75": [10.68, 1.49, 2.4], "Si76": [2.38, 4.53, 5.5], "Si77": [6.56, 2.73, 5.54], "Si78": [10.83, 8.68, 10.42], "Si79": [4.06, 10.2, 0.36], "Si80": [3.13, 1.33, 10.28], "Si81": [7.97, 6.51, 1.48], "Si82": [9.78, 2.12, 7.2], "Si83": [5.96, 10.03, 7.37], "Si84": [7.32, 9.12, 4.83], "Si85": [7.12, 3.17, 8.47], "Si86": [9.25, 4.4, 5.37], "Si87": [10.52, 5.41, 2.57], "Si88": [3.54, 6.28, 9.24], "Si89": [11.34, 3.29, 4.67], "Si90": [5.46, 8.11, 2.62], "Si91": [0.43, 7.6, 2.13], "Si92": [8.14, 11.36, 5.52], "Si93": [6.05, 5.34, 10.33], "Si94": [9.06, 3.79, 0.85], "Si95": [4.32, 8.9, 5.12], "Si96": [8.29, 9.09, 8.79], "Si97": [2.52, 7.18, 6.57], "Si98": [2.87, 3.36, 8.21], "Si99": [8.32, 9.03, 0.45], "Si100": [0.73, 6.69, 10.3], "Si101": [0.03, 8.41, 7.64], "Si102": [8.13, 11.3, 2.59], "Si103": [9.18, 7.32, 6.36], "Si104": [0.88, 10.41, 1.33], "Si105": [5.59, 8.34, 9.97], "Si106": [10.26, 11.23, 7.73], "Si107": [6.69, 2.3, 1.39], "Si108": [5.31, 1.65, 8.22], "Si109": [3.7, 10.49, 2.74], "Os110": [5.2, 1.7, 3.16]}}, "gap_in_hse06_ev": 5.7, "gap_in_r2scan_ev": 4.69, "levels": [{"charges": "+2/+1", "above_valence_edge_in_hse06_ev": -0.13, "below_conduction_edge_in_hse06_ev": 5.83, "above_valence_edge_in_r2scan_ev": -0.5, "notes_on_hse06": ["Here it lies below the valence edge, so charge +2 is at best metastable."]}, {"charges": "+1/0", "above_valence_edge_in_hse06_ev": 1.89, "below_conduction_edge_in_hse06_ev": 3.81, "above_valence_edge_in_r2scan_ev": 1.41}, {"charges": "0/−1", "above_valence_edge_in_hse06_ev": 3.55, "below_conduction_edge_in_hse06_ev": 2.15, "above_valence_edge_in_r2scan_ev": 2.81}, {"charges": "−1/−2", "above_valence_edge_in_hse06_ev": 4.7, "below_conduction_edge_in_hse06_ev": 1.0, "above_valence_edge_in_r2scan_ev": 3.81}], "vertical_levels": [{"from_charge": "+2", "to_charge": "+1", "above_valence_edge_in_hse06_ev": 0.75, "below_conduction_edge_in_hse06_ev": 4.95}, {"from_charge": "+1", "to_charge": "+2", "above_valence_edge_in_hse06_ev": -0.96, "below_conduction_edge_in_hse06_ev": 6.66, "notes_on_hse06": ["Here it lies within the valence band."]}, {"from_charge": "+1", "to_charge": "0", "above_valence_edge_in_hse06_ev": 2.83, "below_conduction_edge_in_hse06_ev": 2.87}, {"from_charge": "0", "to_charge": "+1", "above_valence_edge_in_hse06_ev": 0.96, "below_conduction_edge_in_hse06_ev": 4.74}, {"from_charge": "0", "to_charge": "−1", "above_valence_edge_in_hse06_ev": 5.11, "below_conduction_edge_in_hse06_ev": 0.59}, {"from_charge": "−1", "to_charge": "0", "above_valence_edge_in_hse06_ev": 1.81, "below_conduction_edge_in_hse06_ev": 3.89}, {"from_charge": "−1", "to_charge": "−2", "above_valence_edge_in_hse06_ev": 6.1, "below_conduction_edge_in_hse06_ev": -0.4, "notes_on_hse06": ["Here it lies within the conduction band."]}, {"from_charge": "−2", "to_charge": "−1", "above_valence_edge_in_hse06_ev": 3.0, "below_conduction_edge_in_hse06_ev": 2.7}], "u_by_charge_in_hse06_ev": {"+1": 2.02, "0": 1.66, "−1": 1.15}, "states_in_hse06": [{"charge": "+2", "unpaired_electrons": 0, "carriers": "on or beside the defect", "formation_energy_in_r2scan_ev": 6.48, "correction_included_in_hse06_ev": 1.65, "bonds_of_the_added_Os": "O at 1.74, N at 1.86, N at 1.86, O at 1.86, O at 2.20 Å", "other_minima": [{"uncorrected_energy_over_this_in_hse06_ev": 0.39, "unpaired_electrons": 2, "carriers": "some trapped elsewhere in the film"}], "unpaired_electrons_tried_in_either_method": [0, 2], "starts": {"HSE06": 2, "r²SCAN": 15}, "largest_force_ev_per_angstrom": 0.032, "relaxed_positions_of_atoms_that_moved_over_0.15_angstrom": {"N2": [9.1, 0.73, 6.5], "N12": [6.88, 0.97, 2.33], "N15": [5.15, 2.57, 1.79], "O32": [7.89, 3.72, 5.22], "O33": [6.81, 7.17, 2.4], "O55": [5.51, 3.15, 4.37], "O56": [4.13, 0.45, 3.35], "O59": [3.24, 4.74, 1.74], "O62": [9.51, 0.6, 2.87], "O64": [6.75, 1.27, 5.09], "O66": [11.19, 10.14, 7.31], "Si77": [6.59, 2.87, 5.62], "Si92": [7.95, 11.44, 5.48], "Si102": [8.31, 11.18, 2.55], "Si106": [10.12, 11.27, 7.63], "Si107": [6.7, 2.17, 1.1], "Si109": [3.63, 10.28, 2.71], "Os110": [5.45, 1.6, 3.34]}}, {"charge": "+1", "unpaired_electrons": 1, "carriers": "on or beside the defect", "lowest_of_the_charges_tried_at_fermi_levels": "below 1.89 eV", "formation_energy_in_r2scan_ev": 5.99, "correction_included_in_hse06_ev": 0.49, "bonds_of_the_added_Os": "O at 1.80, O at 1.86, N at 1.87, N at 1.93, O at 2.32 Å", "atoms_with_most_spin": [{"atom": "Os110", "spin": 0.63}, {"atom": "O56", "spin": 0.15, "from_the_added_atom_angstrom": 1.8, "bonds": "Si at 1.68, Os at 1.80 Å"}, {"atom": "N15", "spin": 0.14, "from_the_added_atom_angstrom": 1.9, "bonds": "Si at 1.69, Si at 1.73, Os at 1.93 Å"}], "unpaired_electrons_tried_in_either_method": [1, 3], "starts": {"HSE06": 1, "r²SCAN": 12}, "largest_force_ev_per_angstrom": 0.037, "relaxed_positions_of_atoms_that_moved_over_0.15_angstrom": {"N2": [9.14, 0.71, 6.52], "N12": [6.89, 1.03, 2.38], "N15": [5.14, 2.63, 1.75], "O32": [7.9, 3.71, 5.26], "O33": [6.81, 7.19, 2.41], "O50": [7.35, 6.02, 0.16], "O55": [5.51, 3.15, 4.43], "O62": [9.52, 0.57, 2.84], "O64": [6.78, 1.24, 5.21], "O66": [11.23, 10.14, 7.33], "Si77": [6.6, 2.85, 5.65], "Si92": [7.96, 11.43, 5.51], "Si102": [8.27, 11.22, 2.56], "Si107": [6.69, 2.26, 1.19], "Si109": [3.65, 10.35, 2.73], "Os110": [5.41, 1.62, 3.37]}}, {"charge": "0", "unpaired_electrons": 0, "carriers": "on or beside the defect", "lowest_of_the_charges_tried_at_fermi_levels": "above 1.89 eV and below 3.55 eV", "formation_energy_in_r2scan_ev": 7.39, "bonds_of_the_added_Os": "N at 1.88, O at 1.89, O at 1.89, N at 2.01, O at 2.36 Å", "other_minima": [{"uncorrected_energy_over_this_in_hse06_ev": 0.07, "unpaired_electrons": 0}, {"uncorrected_energy_over_this_in_hse06_ev": 0.1, "unpaired_electrons": 2}], "unpaired_electrons_tried_in_either_method": [0, 2, 4], "starts": {"HSE06": 3, "r²SCAN": 17}, "largest_force_ev_per_angstrom": 0.041, "relaxed_positions_of_atoms_that_moved_over_0.15_angstrom": {"N2": [9.18, 0.68, 6.53], "N12": [6.92, 1.05, 2.42], "N15": [5.12, 2.65, 1.73], "O32": [7.9, 3.7, 5.29], "O33": [6.83, 7.23, 2.44], "O50": [7.29, 6.0, 0.21], "O55": [5.49, 3.13, 4.5], "O56": [3.84, 0.65, 3.01], "O62": [9.55, 0.52, 2.82], "O64": [6.81, 1.22, 5.29], "O66": [11.25, 10.13, 7.35], "Si77": [6.58, 2.83, 5.67], "Si92": [7.98, 11.42, 5.53], "Os110": [5.42, 1.59, 3.42]}}, {"charge": "−1", "unpaired_electrons": 3, "carriers": "on or beside the defect", "lowest_of_the_charges_tried_at_fermi_levels": "above 3.55 eV and below 4.70 eV", "formation_energy_in_r2scan_ev": 10.2, "correction_included_in_hse06_ev": 0.19, "bonds_of_the_added_Os": "O at 1.87, O at 1.93, N at 1.95, N at 2.54 Å", "atoms_with_most_spin": [{"atom": "Os110", "spin": 2.25}, {"atom": "O55", "spin": 0.21, "from_the_added_atom_angstrom": 1.9, "bonds": "Si at 1.59, Os at 1.93 Å"}, {"atom": "O56", "spin": 0.18, "from_the_added_atom_angstrom": 1.9, "bonds": "Si at 1.60, Os at 1.87 Å"}, {"atom": "N12", "spin": 0.15, "from_the_added_atom_angstrom": 2.5, "bonds": "Si at 1.63, Si at 1.68, Os at 2.54 Å"}], "other_minima": [{"uncorrected_energy_over_this_in_hse06_ev": 0.18, "unpaired_electrons": 1}, {"uncorrected_energy_over_this_in_hse06_ev": 0.83, "unpaired_electrons": 5}], "unpaired_electrons_tried_in_either_method": [1, 3, 5], "starts": {"HSE06": 3, "r²SCAN": 31}, "largest_force_ev_per_angstrom": 0.031, "relaxed_positions_of_atoms_that_moved_over_0.15_angstrom": {"N6": [7.61, 3.02, 0.63], "N11": [2.52, 10.21, 1.23], "N12": [6.66, 0.89, 2.49], "N15": [5.12, 2.95, 1.94], "O32": [7.88, 3.89, 5.3], "O45": [9.28, 5.79, 6.28], "O55": [5.45, 3.25, 4.59], "O56": [3.46, 0.46, 3.18], "O61": [3.52, 7.48, 5.39], "O63": [10.68, 8.0, 6.29], "O67": [0.22, 5.16, 10.2], "O68": [3.26, 9.62, 4.14], "Si77": [6.62, 2.88, 5.61], "Si86": [9.4, 4.45, 5.41], "Si107": [6.61, 2.25, 1.6], "Si109": [3.51, 10.3, 2.69], "Os110": [4.58, 1.91, 3.51]}}, {"charge": "−2", "unpaired_electrons": 2, "carriers": "on or beside the defect", "lowest_of_the_charges_tried_at_fermi_levels": "above 4.70 eV", "formation_energy_in_r2scan_ev": 14.01, "correction_included_in_hse06_ev": 1.05, "bonds_of_the_added_Os": "O at 1.73, N at 2.11, N at 2.16, O at 2.19, Si at 2.36 Å", "atoms_with_most_spin": [{"atom": "Os110", "spin": 1.37}, {"atom": "O56", "spin": 0.4, "from_the_added_atom_angstrom": 1.7, "bonds": "Os at 1.73 Å"}], "other_minima": [{"uncorrected_energy_over_this_in_hse06_ev": 0.06, "unpaired_electrons": 2}, {"uncorrected_energy_over_this_in_hse06_ev": 0.3, "unpaired_electrons": 4}], "unpaired_electrons_tried_in_either_method": [0, 2, 4], "starts": {"HSE06": 3, "r²SCAN": 17}, "largest_force_ev_per_angstrom": 0.025, "relaxed_positions_of_atoms_that_moved_over_0.15_angstrom": {"N6": [7.57, 2.99, 0.8], "N12": [6.59, 0.84, 2.59], "N15": [4.89, 2.57, 1.85], "O32": [7.89, 3.9, 5.32], "O33": [6.79, 7.22, 2.4], "O34": [9.5, 4.13, 10.87], "O39": [8.94, 7.75, 1.31], "O43": [8.24, 10.29, 1.3], "O45": [9.31, 5.8, 6.31], "O50": [7.31, 5.96, 0.18], "O55": [5.57, 3.14, 4.35], "O56": [3.86, 1.09, 5.02], "O63": [10.66, 8.05, 6.31], "O67": [0.12, 5.16, 10.19], "Si77": [6.6, 2.87, 5.49], "Si86": [9.4, 4.46, 5.43], "Si94": [8.98, 3.72, 1.03], "Si107": [6.49, 2.22, 1.69], "Si109": [3.84, 10.67, 2.74], "Os110": [4.69, 1.3, 3.52]}}], "notes_on_the_results": {"warnings": ["HSE06 often shares a hole between two O in silica, as at five of our six sites of Al there, where spin resonance finds it on one."]}}